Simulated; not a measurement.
{"formula": "Zr6SnSb", "space_group": "Amm2", "property": "Mössbauer parameters", "of": {"nucleus": "121Sb"}, "method": {"name": "r²SCAN", "program": "dft", "known_error": "In our tests its isomer shifts missed 16 measured ones by 0.5 mm/s on average, and its quadrupole couplings missed 83 measured ones of various elements, three of them Sb's, by 10% in the median."}, "notes": ["The parameters are for atoms at rest. Velocities are for the γ ray of 37.13 keV. The coupling is eQVzz, for the ground level's tabulated quadrupole moment Q of −543 mb (Stone, IAEA, INDC(NDS)-0833, 2021).", "The isomer shift is against InSb, from the density at the nucleus by a straight line that is fitted to the measured shifts of 16 sites. In our tests that line put InSb itself at +0.47 mm/s, and not at zero. How well it ranks similar crystals hasn't been tested.", "Spin–orbit coupling is left out, which can move the gradients at and beside Sn and Sb. In our tests it moved some heavy elements' by next to nothing, and Bi's in Bi₂Se₃ by over half."], "values": {"sites": {"Sb": {"isomer_shift_mm_per_s": 2.37, "quadrupole_coupling_mm_per_s": -1.5, "Vzz_1e21_V_per_m2": 3.42, "asymmetry": 0.15, "Vzz_axis": "along b"}}}, "structure": {"cell": {"a": 5.156, "b": 6.719, "c": 10.27}, "sites": [["Zr", "2a", 0, 0, 0], ["Zr", "2b", 0.5, 0, 0.2601], ["Zr", "4d", 0, 0.227, 0.7288], ["Zr", "4e", 0.5, 0.2282, 0.5316], ["Sn", "2a", 0, 0, 0.4617], ["Sb", "2b", 0.5, 0, 0.7981]], "relaxed_in": "r²SCAN", "starting_structure": "a calculated one from the Alexandria database"}, "ground_state": {"method": "r²SCAN", "program": "dft", "energy_above_hull_meV_per_atom": 55, "magnetic_order": "none"}, "notes_on_the_results": {"notes": ["By Löwdin's projections, Sb's valence shell holds 1.48 s and 3.70 p electrons, of which the p orbital along the axis of Vzz holds 1.23 electrons, and the two across it 1.24 each on average. These counts move charge from anions to cations, so they compare only between sites with like neighbours, and to about 0.03 electron. In our tests an imbalance of under 0.2 electron followed the gradient poorly. In a few test crystals an s electron was worth about −19 mm/s of shift, and a p electron +1."]}, "run_times": {"this_property": ["r²SCAN single point with electric field gradients, 2 runs (8 atoms): 17 s (1,280 k-points) and 32 s (2,112 k-points) on 16 vCPUs (AMD EPYC).", "r²SCAN single point (8 atoms, 512 k-points): 49 s on 4 vCPUs (AMD EPYC).", "Together these used 16 vCPU-minutes."]}}